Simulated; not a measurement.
{"formula": "C12H22Se2Si2", "space_group": "P-1", "property": "refractive index and optical absorption", "method": {"name": "r²SCAN+rVV10 by independent particles, moved to HSE06's gap, without excitons, local fields, phonons or spin–orbit coupling", "program": "dft", "known_error": "In our tests on three crystals of molecules or rare-gas atoms the refractive index was 6 to 9% too high, partly because their relaxed cells are denser than the measured ones."}, "notes": ["Local fields, which are strong in a molecule or a molecular ion, would lower the index most along its bonds, and can halve the birefringence.", "The onsets rest on HSE06's gap, which is too narrow in such crystals, and leave out excitons, which lower a real edge and so take back much of that error, or reverse it. In our two tests, that gap lay 0.3 and 0.4 eV above the measured edge of absorption.", "Coordinates of k are in the reciprocal axes of the conventional cell.", "The remaining notes are on the crystal's structure and ground state.", "In a crystal of molecules, the gap in r²SCAN+rVV10 was typically 35 to 45% narrower than by G₀W₀ in our tests."], "structure": {"cell": {"a": 5.998, "b": 7.051, "c": 10.027, "alpha": 71.2, "beta": 89.48, "gamma": 87.28}, "sites": [["Si", "2i", 0.1323, 0.1717, 0.2158], ["C", "2i", 0.0965, 0.491, 0.3746], ["C", "2i", 0.1218, 0.4316, 0.6254], ["C", "2i", 0.1782, 0.8292, 0.7842], ["C", "2i", 0.2173, 0.4221, 0.5006], ["C", "2i", 0.2468, 0.125, 0.0554], ["C", "2i", 0.2521, -0.0077, 0.3821], ["H", "2i", 0.2312, 0.98, 0.7731], ["H", "2i", 0.1626, 0.2273, 0.9617], ["H", "2i", 0.2186, 0.3798, 0.7223], ["H", "2i", 0.2453, 0.7264, 0.8835], ["H", "2i", 0.2517, 0.7836, 0.6986], ["H", "2i", 0.2019, 0.0383, 0.4725], ["H", "2i", 0.1925, 0.8421, 0.3993], ["H", "2i", 0.2155, -0.0288, 0.0602], ["H", "2i", 0.3871, 0.3618, 0.5011], ["H", "2i", 0.4262, 0.1441, 0.0448], ["H", "2i", 0.4341, -0.0152, 0.3787], ["Se", "2i", 0.2368, 0.4901, 0.2009]], "relaxed_in": "r²SCAN+rVV10", "starting_structure": "a measured one from the Crystallography Open Database"}, "values": {"refractive_index_at_long_wavelengths": 1.73, "electronic_permittivity": 3.0, "refractive_index_at_589_nm": 1.77, "refractive_index_at_589_nm_by_polarisation": {"at 33° from b": 1.69, "at 37° from a": 1.74, "at 23° from c": 1.86}, "birefringence_at_long_wavelengths": 0.147, "birefringence_at_589_nm": 0.168, "abbe_number": 30, "onset_of_direct_absorption_at_1_per_μm_eV": 4.64, "onset_above_band_gap_eV": 0.13, "onset_of_direct_absorption_at_10_per_μm_eV": 5.18, "direct_absorption_at_589_nm_per_μm": 0, "efficiency_of_an_ideal_solar_cell_0.5_μm_thick_by_direct_absorption_percent": 0.0}, "ground_state": {"method": "r²SCAN+rVV10", "program": "dft", "energy_above_hull_meV_per_atom": 96, "magnetic_order": "none"}, "notes_on_the_results": {"notes": ["Every transition is moved up by 0.83 eV, which makes the least direct gap 4.62 eV, as in HSE06. The band gap in HSE06 is 4.51 eV, and without phonons nothing is absorbed between the two.", "The transition across r²SCAN+rVV10's least direct gap, at the zone-boundary point k = (0, 0.5, 0), is forbidden or nearly so: its Kane energy 2|p|²/m is under 0.01 eV. The first transition at that point whose mean Kane energy is 1 eV or more lies 0.71 eV higher.", "Some polarisation reaches 1 per μm at 4.62 eV, and at 4.91 eV all of them do, a spread of 0.28 eV. The first polarisation lies at 20° from a and the last at 42° from c, 80° apart.", "Up to 12 eV, the mean ε₂, smoothed by 0.1 eV, has peaks of 4.2 at 5.3 eV, 2.7 at 6.1 eV and 4.1 at 9.2 eV.", "The remaining notes are on the crystal's structure and ground state.", "Its volume ends 6% smaller than in the measured structure from which it began. The calculation leaves out thermal and zero-point expansion."]}, "run_times": {"this_property": ["HSE06 single point with band energies (38 atoms, 18 k-points, bands at 7 k-points): 22 s on 16 vCPUs (AMD EPYC).", "r²SCAN+rVV10 single point with independent-particle optics (38 atoms, 48 k-points, 150 bands, k·p interpolation between the k-points): 40 s on 16 vCPUs (AMD EPYC).", "r²SCAN+rVV10 single point with independent-particle optics (38 atoms, 48 k-points, 1 k-point for the optics, 59 empty bands): 20 s on 16 vCPUs (AMD EPYC).", "Together these used 22 vCPU-minutes."]}}